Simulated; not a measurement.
{"formula": "Ta5W4Ru", "space_group": "P4/mmm", "property": "relaxed structure and formation energy", "method": {"name": "r²SCAN", "program": "dft", "known_error": "On alloys and other crystals with few anions or none in our tests, it missed measured formation enthalpies by 0.05 eV per atom and volumes by 1.5% on average. Its competing phases and elements may have used any of our builds. Put on one zero, their energies agreed within 0.13 meV per atom in nine of ten, but about one magnetic run in fifty ended in another state."}, "notes": ["A learned potential took the relaxation's first steps, and DFT finished it. No distortion of lower symmetry was looked for, except any that an order of spins or orbitals brings, so the crystal may be unstable against one.", "The values with spin–orbit coupling rest on a further run, with no atom moved. All the others leave it out.", "The hull is built from a list of measured and predicted phases of these elements, in the same method. Most of those were relaxed by a learned potential and then loosely by DFT, which in a few left the potential's cell as it was.", "In our tests the cohesive energies of 22 transition metals missed by 0.4 eV per atom on average, and a compound carries its elements' errors in proportion.", "The states at the Fermi level are averaged over about 0.1 eV.", "A label such as Ta1 counts that element's sites, in the structure's order.", "The formation energy is relative to bcc Ta, bcc W and hcp Ru.", "Our list of phases has no other structure of this formula, so none was compared."], "values": {"formation_energy_eV_per_atom": -0.198, "energy_above_hull_meV_per_atom": 13, "cohesive_energy_eV_per_atom": 7.99, "band_gap_eV": 0.0, "states_at_fermi_level_per_eV_per_atom": 0.47, "unenhanced_sommerfeld_coefficient_mJ_per_K2_per_mol_of_atoms": 1.11, "density_g_per_cm3": 17.43, "volume_Å3_per_atom": 16.58, "magnetic_order": "none", "formation_energy_with_spin_orbit_eV_per_atom": -0.2, "band_gap_with_spin_orbit_eV": 0.0, "states_at_fermi_level_with_spin_orbit_per_eV_per_atom": 0.46, "dimensions_of_bonding": 3, "is_polar": false, "nearest_neighbours_Å": {"Ta–Ru": 2.77, "Ta–W": 2.77}, "neighbours": {"Ta1": "8 W at 2.79 Å and 6 Ta (4 at 3.21 and 2 at 3.25 Å)", "Ta2": "8 W (4 at 2.79 and 4 at 2.80 Å) and 6 Ta (5 at 3.21 and 1 at 3.25 Å)", "Ta3": "4 W at 2.77 Å, 4 Ru at 2.77 Å and 6 Ta (1 at 3.19 and 5 at 3.21 Å)", "W1": "8 Ta (4 at 2.79 and 4 at 2.80 Å) and 6 W (4 at 3.21, 1 at 3.24 and 1 at 3.25 Å)", "W2": "8 Ta (4 at 2.77 and 4 at 2.79 Å), 1 Ru at 3.18 Å and 5 W (4 at 3.21 and 1 at 3.25 Å)", "Ru": "8 Ta at 2.77 Å, 2 W at 3.18 Å and 4 Ru at 3.21 Å"}, "lowest_mixture_of_other_formulas": [{"formula": "Ta2W3", "space_group": "I4/mmm", "share_of_atoms": 0.5, "formation_energy_eV_per_atom": -0.117, "structure_is_from": "our own calculations"}, {"formula": "Ta3WRu", "space_group": "Cmcm", "share_of_atoms": 0.5, "formation_energy_eV_per_atom": -0.305, "structure_is_from": "Alexandria"}], "energy_above_that_mixture_meV_per_atom": 13}, "structure": {"cell": {"a": 3.209, "c": 16.104}, "sites": [["Ta", "1a", 0, 0, 0], ["Ta", "2g", 0, 0, 0.202], ["Ta", "2g", 0, 0, 0.401], ["W", "2h", 0.5, 0.5, 0.1005], ["W", "2h", 0.5, 0.5, 0.3024], ["Ru", "1d", 0.5, 0.5, 0.5]], "relaxed_in": "r²SCAN", "before_relaxation": {"source": "a calculated one from the Open Quantum Materials Database", "space_group": "P4/mmm", "cell": {"a": 3.224, "c": 16.183}, "sites": [["Ta", "1a", 0, 0, 0], ["Ta", "2g", 0, 0, 0.2019], ["Ta", "2g", 0, 0, 0.401], ["W", "2h", 0.5, 0.5, 0.1005], ["W", "2h", 0.5, 0.5, 0.3024], ["Ru", "1d", 0.5, 0.5, 0.5]]}}, "notes_on_the_results": {"notes": ["The relaxed crystal is itself among the listed phases, one from OQMD.", "No lower state came from starting with parallel or opposed spins."]}, "run_times": {"relaxation_and_ground_state": ["The learned potential PET-MAD, first guess at the structure, which DFT may not use (10 atoms): 9 s on 4 vCPUs (Intel Xeon).", "r²SCAN single point, 9 runs (10 atoms): from 10 s (256 k-points, light settings) to 23 s (256 k-points, spin-polarised, light settings) on 4 vCPUs (AMD EPYC), summing to 2.5 min.", "r²SCAN single point, 2 runs (20 atoms, 128 k-points, spin-polarised, light settings): 9 to 11 s each on 16 vCPUs (AMD EPYC).", "r²SCAN relaxation, 2 runs (10 atoms): 10 s (256 k-points, 5 steps) and 11 s (512 k-points, 4 steps) on 16 vCPUs (AMD EPYC).", "r²SCAN single point with band energies (10 atoms, 288 k-points, bands at 145 k-points): 9 s on 16 vCPUs (AMD EPYC).", "r²SCAN single point with density of states (10 atoms, 162 k-points, 1,296-point k-mesh for the density of states): 16 s on 4 vCPUs (AMD EPYC).", "r²SCAN+SOC single point with density of states (10 atoms, 162 k-points, 1,296-point k-mesh for the density of states): 23 s on 16 vCPUs (AMD EPYC).", "Together these used 31 vCPU-minutes."]}}